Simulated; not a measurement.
{"formula": "CaNiSc4O8", "space_group": "R3m", "property": "altermagnetism and spin splitting", "method": {"name": "r²SCAN+U (U = 2.4 eV on Ni)", "program": "dft", "known_error": "Its classing of a given order agreed with a second analysis for all 137 antiferromagnets in our tests, so it is as sure as the calculated order and structure."}, "notes": ["In the calculated order, spins are opposed in all of the Ni–Ni pairs at 6.24 Å and in none at 6.33 Å. The real crystal's pattern can be another.", "The remaining notes are on the crystal's structure and ground state.", "In our tests on oxides of divalent Mn or Ni, the gap in r²SCAN with a U was mostly too narrow, by up to 1.8 eV.", "r²SCAN+U can choose the wrong magnetic order, or give one to a crystal that really has none."], "structure": {"cell": {"a": 6.331, "c": 15.156}, "sites": [["Ca", "3a", 0, 0, 0], ["Ni", "3a", 0, 0, 0.3758], ["Sc", "3a", 0, 0, 0.7541], ["Sc", "9b", 0.1633, 0.8367, 0.2119], ["O", "3a", 0, 0, 0.1429], ["O", "3a", 0, 0, 0.6202], ["O", "9b", 0.159, 0.841, 0.4647], ["O", "9b", 0.188, 0.812, 0.9546]], "relaxed_in": "r²SCAN+U (U = 2.4 eV on Ni)", "starting_structure": "a calculated one from the Alexandria database"}, "values": {"is_altermagnet": false, "largest_spin_moment_within_a_sphere_μB": 1.69}, "ground_state": {"method": "r²SCAN+U", "program": "dft", "energy_above_hull_meV_per_atom": 83, "magnetic_order": "antiferromagnetic"}, "notes_on_the_results": {"notes": ["It isn't an altermagnet, since a translation takes one spin's atoms to the other's, which makes the two spins' bands the same at every k-point. None of the orders that were searched is one."]}}